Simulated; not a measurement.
{"formula": "MgTi4Co5", "space_group": "P4/mmm", "property": "phonon-limited electrical resistivity", "method": {"name": "An attempt at harmonic phonons and their coupling to each spin's electrons by linear response in PBEsol, without spin–orbit coupling, and then at the Boltzmann equation with the spins held as they came out, whose result our own script scales to the converged plasma energies", "program": "dft"}, "notes": ["Magnons and disorder of the spins are left out. They add to the resistivity and mix the two spins' currents, the more so the nearer the ordering temperature is, which isn't calculated here.", "These numbers are for spins that are held in order, which can itself make directions differ. If the real crystal orders only below 300 K, or not at all, then at 300 K its current isn't polarised, and any disordered moments may scatter more than the phonons do.", "It's in PBEsol since we don't run r²SCAN's linear response on magnets.", "The remaining notes are on the crystal's structure and ground state.", "r²SCAN puts the magnetic metals Cr, Fe and Co too low in energy beside many of their compounds, so one that has been made can seem unstable, most of all where that element is among its competing phases.", "r²SCAN can give a metal moments that are too large, or that the real one lacks, and can choose the wrong order."], "caution": "Some of these results are doubtful; see the notes after them.", "structure": {"cell": {"a": 2.985, "c": 15.092}, "sites": [["Mg", "1a", 0, 0, 0], ["Ti", "2g", 0, 0, 0.1997], ["Ti", "2g", 0, 0, 0.4002], ["Co", "1d", 0.5, 0.5, 0.5], ["Co", "2h", 0.5, 0.5, 0.1152], ["Co", "2h", 0.5, 0.5, 0.3046]], "relaxed_in": "r²SCAN", "starting_structure": "a calculated one from the Alexandria database"}, "values": {"resistivity_300K_microohm_cm": null}, "ground_state": {"method": "r²SCAN", "program": "dft", "energy_above_hull_meV_per_atom": 11, "magnetic_order": "ferromagnetic", "kind_of_order_is_decided_in_this_method": false}, "notes_on_the_results": {"notes": ["No value is given. PBEsol loses or turns 55% of its moments, so the response would be of another state than the ground state's. Either state may be the real one.", "The run's numbers follow all the same. They may be far off.", "The DFT code relaxed the crystal again in PBEsol, starting from the ground state's magnetic order, where its volume is 4.4% smaller. The moments within its atoms' spheres are 61% below the ground state's, and its net moment is 2.39 μB per formula unit, against the ground state's 3.25. Linear response gave its harmonic phonons and their coupling to each spin's electrons, on a mesh that stands for a supercell 12 Å wide.", "With the spins held as they came out, the Boltzmann equation gives a perfect crystal 37.4 μΩ cm from phonons at 300 K, as the inverse of its mean conductivity. It is 29.9 in the plane of a and b, and 75.1 along c. The mean free path, weighted by the current, is 5.36 nm.", "Carriers, in PBEsol: those of the majority spin have a plasma energy of 2.88 eV and 0.41 states per eV per atom, with λ = 0.41 and λ_tr = 0.44. Those of the minority have a plasma energy of 1.55 eV and 0.28 states per eV per atom, with λ = 0.27 and λ_tr = 0.32. λ_tr counts each collision by how much it turns the current.", "By Ziman's formula, each spin's conductivity goes as its plasma energy squared over λ_tr. If only phonons scatter, and no collision flips a spin, the current's spin polarisation is then +43% in the mean over directions, and runs from +32% to +45% with the direction.", "By Drude's formula, the resistivity is scaled from the plasma energies on the Fermi surface's mesh to the converged ones. On half as many points along each axis of that mesh, it differs by up to 3%. For any spin that carries much of the current, the full mesh's density of states is within 3% of the converged one. The phonons' own mesh wasn't refined. At q = (0, 0, 0.5), q = (0.5, 0, 0.5) and q = (0.5, 0.5, 0.5) in the reciprocal axes of the cell that is given, where a distortion would double the primitive cell, the phonons are merely interpolated, so an instability there could be missed.", "The remaining notes are on the crystal's structure and ground state.", "The magnetic order is undecided, since the lowest states are too close to rank with confidence."], "on_the_method": {"known_error": "It leaves out magnons and disorder of the spins, and in our tests it gave 0.24 to 0.79 times the measured resistivities of seven magnets that are ordered at 300 K, and Fe's current a polarisation of 21%, against 77% measured in a film (arXiv:2412.20531). Those runs had passed the checks that this one failed."}}, "run_times": {"this_property": ["PBEsol single point, 2 runs (10 atoms, spin-polarised): 13 s (64 k-points) and 18 s (676 k-points) on 4 vCPUs (Intel Xeon).", "PBEsol relaxation (10 atoms, 324 k-points, spin-polarised, 6 steps): 15 s on 16 vCPUs (Intel Xeon).", "PBEsol DFPT electron–phonon coupling with its ground state and Boltzmann resistivity (10 atoms, 432 k-points, 16-point q-mesh, 8,192-point fine k- and q-mesh, spin-polarised): 42 min on 60 vCPUs (AMD EPYC).", "Together these used 42 vCPU-hours."]}}